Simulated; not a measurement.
{"formula": "Ba2AuIn2", "space_group": "C2/m", "property": "Bader charges", "method": {"name": "r²SCAN, with Bader's analysis of the density", "program": "our DFT code", "known_error": "In our tests on over 100 crystals, our DFT code's and VASP's mean charges of an element differed by 0.01 e in the median, and by about 0.3 e at most, in perchlorates, where our DFT code's match a calculation with all the electrons."}, "notes": ["Sites are numbered by element in the order of the structure's list, and are given only where an element's atoms differ by 0.05 e or more.", "A Bader charge is not an oxidation state: in a salt it's usually smaller, and in an alloy it also counts how the atoms share the space.", "Our own script averages the atoms' charges, and gives any maximum of the density on a bond between two like atoms of a non-metal or metalloid to those atoms.", "Electrons between the atoms, as in an electride, count as an atom's unless the density has a maximum there.", "The values leave out spin–orbit coupling."], "structure": {"cell": {"a": 12.747, "b": 4.628, "c": 12.591, "beta": 112.73}, "sites": [["Ba", "4i", 0.0163, 0, 0.1615], ["Ba", "4i", 0.1891, 0, 0.6189], ["Au", "4i", 0.3201, 0, 0.1795], ["In", "4i", 0.3025, 0, 0.943], ["In", "4i", 0.4749, 0, 0.6122]], "relaxed_in": "r²SCAN", "starting_structure": "a calculated one from the Alexandria database"}, "values": {"mean_charges_e": {"Ba": 1.19, "Au": -1.25, "In": -0.56}, "charges_of_unlike_sites_e": {"In1": -0.21, "In2": -0.91}, "mean_basin_volumes_Å3": {"Ba": 31.6, "Au": 33.0, "In": 37.5}}, "ground_state": {"method": "r²SCAN", "program": "our DFT code", "energy_above_hull_meV_per_atom": 86, "magnetic_order": "none"}, "run_times": {"this_property": ["Our DFT code, r²SCAN single point with Bader charges (10 atoms, 288 k-points): 15 s on 16 vCPUs (AMD EPYC)."]}}